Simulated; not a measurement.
{"series": "Ti adatoms on metals' hcp (10-10) faces", "what_changes": "the substrate's metal", "about": "These values are gathered from the members' own records, and the series may have further members that aren't given here. A pair of members is compared in the methods that have both. The methods disagree on it if two put it in opposite orders, each by more than any stated margin, and it's otherwise too close to tell if one is within that margin. Signs are counted likewise. A percentage is null where the mean size is within the margin. Agreement between methods doesn't show that they're right.", "quantities": [{"quantity": "barrier for hopping, in the easiest direction, in eV", "methods_and_checks": ["Plane-wave PAW in the DFT code. Sites and paths were searched on a learned potential that was corrected to each member's first method, and were converged in every semilocal one, while any hybrid's values are single points. A barrier for hopping is the highest saddle on the lowest route that was found from the adatom's lowest site to a copy of it, less that site's energy. On flat faces, mostly of metals, r²SCAN+rVV10's barriers have a median error of 26% against 87 measurements, which misses our mark of 20%."], "members": [{"member": "Co(10-10)", "RPBE": 0.079, "r²SCAN+rVV10": 0.104}, {"member": "Ru(10-10)", "note": "Its own record lists a doubt.", "PBEsol": 0.1, "r²SCAN+rVV10": 0.121, "RPBE": 0.097}], "agreement": {"margin": 0.02, "r²SCAN+rVV10 against RPBE": {"on_each_member's_sign": {"agree": 2, "disagree": 0}, "on_each_pair's_order": {"agree": 0, "disagree": 0, "too_close_to_tell": 1}, "mean_difference": 0.0245, "mean_absolute_difference_as_percent_of_the_mean_size": 27.8, "mean_absolute_difference_in_changes_between_members_as_percent_of_their_mean_size": null}}}, {"quantity": "barrier for hopping, in any other direction, in eV", "methods_and_checks": ["Plane-wave PAW in the DFT code. Sites and paths were searched on a learned potential that was corrected to each member's first method, and were converged in every semilocal one, while any hybrid's values are single points. A barrier for hopping is the highest saddle on the lowest route that was found from the adatom's lowest site to a copy of it, less that site's energy. On flat faces, mostly of metals, r²SCAN+rVV10's barriers have a median error of 26% against 87 measurements, which misses our mark of 20%."], "members": [{"member": "Co(10-10)", "RPBE": 0.906, "r²SCAN+rVV10": 1.08}, {"member": "Ru(10-10)", "note": "Its own record lists a doubt.", "PBEsol": 0.96, "r²SCAN+rVV10": 1.057, "RPBE": 0.863}], "agreement": {"margin": 0.02, "r²SCAN+rVV10 against RPBE": {"on_each_member's_sign": {"agree": 2, "disagree": 0}, "on_each_pair's_order": {"agree": 1, "disagree": 0}, "mean_difference": 0.184, "mean_absolute_difference_as_percent_of_the_mean_size": 20.8, "mean_absolute_difference_in_changes_between_members_as_percent_of_their_mean_size": 46.5}}}, {"quantity": "adsorption energy, in eV", "methods_and_checks": ["Plane-wave PAW in the DFT code. Sites and paths were searched on a learned potential that was corrected to each member's first method, and were converged in every semilocal one, while any hybrid's values are single points. An adsorption energy is from the clean slab and the free atom, and is negative where the atom binds. Against 26 measured adsorption energies of metal atoms, nearly all on metals, r²SCAN+rVV10's median error is 26% (0.53 eV; always guessing the measured median gives 15%), and it binds too strongly in 21. That misses our mark of 10%."], "members": [{"member": "Co(10-10)", "RPBE": -5.107, "r²SCAN+rVV10": -5.2}, {"member": "Ru(10-10)", "note": "Its own record lists a doubt.", "PBEsol": -6.953, "r²SCAN+rVV10": -6.055, "RPBE": -5.788}], "agreement": {"margin": 0.02, "all methods": {"on_each_member's_sign": {"agree": 2, "disagree": 0}, "on_each_pair's_order": {"agree": 1, "disagree": 0}}, "r²SCAN+rVV10 against RPBE": {"on_each_member's_sign": {"agree": 2, "disagree": 0}, "on_each_pair's_order": {"agree": 1, "disagree": 0}, "mean_difference": -0.18, "mean_absolute_difference_as_percent_of_the_mean_size": 3.3, "mean_absolute_difference_in_changes_between_members_as_percent_of_their_mean_size": 25.6}}}]}